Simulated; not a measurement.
{"formula": "Cs3NpO4(OH)2·3H2O", "space_group": "C2/c", "property": "relaxed structure and formation energy", "method": {"name": "r²SCAN", "program": "dft", "known_error": "On compounds of Pa to Cm in our tests, with or without rVV10, it missed over 50 measured formation enthalpies by 0.07 to 0.08 eV per atom and 147 volumes by 2.2% on average."}, "notes": ["The values with spin–orbit coupling rest on a further run, with no atom moved. All the others leave it out. With Pa to Cm we haven't tested the coupling's effect on the formation energy, which can differ much between functionals.", "The hull is built from a list of measured and predicted phases of these elements, in the same method. Most of those were relaxed by a learned potential and then loosely by DFT, which in a few left the potential's cell as it was.", "In our tests the cohesive energies of Th to Cm missed by up to 1 eV per atom.", "The formation energy leaves out zero-point energy, which matters with so much hydrogen.", "A label such as Cs1 counts that element's sites, in the structure's order.", "The formation energy is relative to bcc Cs, α-Np, O₂ molecules and H₂ molecules.", "Our list of phases has no other structure of this formula, so none was compared.", "Neptunium has no stable isotope, so this crystal is radioactive.", "Where empty 5f levels set the gap, that in r²SCAN can be far narrower than a hybrid functional's, and we haven't tested it against measurement.", "With spin–orbit coupling a gap in r²SCAN is usually too narrow, so it needn't be nearer the real one than the gap without."], "values": {"formation_energy_eV_per_atom": -1.667, "energy_above_hull_meV_per_atom": 0, "cohesive_energy_eV_per_atom": 4.08, "band_gap_eV": 1.93, "gap_is_direct": true, "least_direct_gap_eV": 1.93, "density_g_per_cm3": 4.5, "volume_Å3_per_atom": 13.83, "magnetic_order": "none", "formation_energy_with_spin_orbit_eV_per_atom": -1.68, "band_gap_with_spin_orbit_eV": 1.56, "least_direct_gap_with_spin_orbit_eV": 1.56, "dimensions_of_bonding": 3, "is_polar": false, "nearest_neighbours_Å": {"O–H": 0.97, "Np–O": 1.87, "Cs–O": 3.06}, "neighbours": {"Cs1": "8 O at 3.11 to 3.32 Å [4 more O at 3.91 to 3.97 Å]", "Cs2": "11 O at 3.06 to 3.62 Å [1 more O at 4.02 Å]", "Np": "6 O (2 at 1.87, 2 at 1.90 and 2 at 2.41 Å) [NpO₆ octahedron, uneven bonds]", "O1": "2 H at 1.00 Å (105° apart) and 4 Cs (2 at 3.20 and 2 at 3.62 Å, the nearest two 133° apart)", "O2": "2 H at 0.97 and 1.00 Å (109° apart) and 4 Cs at 3.10 to 3.29 Å", "O3": "1 H at 0.97 Å, 1 Np at 2.41 Å and 2 Cs at 3.25 and 3.62 Å", "O4": "1 Np at 1.90 Å and 3 Cs (2 at 3.13 and 1 at 3.32 Å)", "O5": "1 Np at 1.87 Å and 4 Cs at 3.06 to 3.52 Å", "H1 and H2": "1 O at 1.00 Å, facing 1 O at 1.67 to 1.70 Å (O–H···O 172 to 177°)", "H3": "1 O at 0.97 Å, facing 1 O at 2.15 Å (O–H···O 161°)", "H4": "1 O at 0.97 Å, facing 1 O at 1.96 Å (O–H···O 151°)"}, "shortest_distances_of_other_pairs_Å": {"Cs–Cs": 3.93, "Cs–Np": 3.99}, "lowest_mixture_of_other_formulas": [{"formula": "CsOH·3H2O", "space_group": "P2_1/c", "share_of_atoms": 0.457, "formation_energy_eV_per_atom": -1.189, "structure_is_from": "the Materials Project"}, {"formula": "Cs3NpO4(OH)2·H2O", "space_group": "P2_1/c", "share_of_atoms": 0.429, "formation_energy_eV_per_atom": -1.904, "structure_is_by_analogy": true}, {"formula": "CsNpO4", "space_group": "P2_1/c", "share_of_atoms": 0.114, "formation_energy_eV_per_atom": -2.639, "structure_is_by_analogy": true}], "energy_above_that_mixture_meV_per_atom": -5}, "structure": {"cell": {"a": 12.582, "b": 11.5, "c": 8.035, "beta": 92.24}, "sites": [["Cs", "4e", 0, 0.0633, 0.25], ["Cs", "8f", 0.1993, 0.4089, 0.4539], ["Np", "4c", 0.25, 0.25, 0], ["O", "4e", 0, 0.5193, 0.25], ["O", "8f", 0.0715, 0.1839, 0.5817], ["O", "8f", 0.0784, 0.3436, 0.9929], ["O", "8f", 0.186, 0.1238, 0.8817], ["O", "8f", 0.2215, 0.1797, 0.2037], ["H", "8f", 0.0139, 0.2424, 0.5647], ["H", "8f", 0.0303, 0.4275, 0.838], ["H", "8f", 0.0592, 0.385, 0.0921], ["H", "8f", 0.097, 0.186, 0.6975]], "relaxed_in": "r²SCAN", "before_relaxation": {"source": "a calculated one from the Materials Project", "space_group": "C2/c", "cell": {"a": 13, "b": 11.765, "c": 8.307, "beta": 94.77}, "sites": [["Cs", "4e", 0, 0.0694, 0.25], ["Cs", "8f", 0.1983, 0.4129, 0.4496], ["Np", "4c", 0.25, 0.25, 0], ["O", "4e", 0, 0.5265, 0.25], ["O", "8f", 0.0722, 0.1813, 0.5767], ["O", "8f", 0.0792, 0.3346, 0.9824], ["O", "8f", 0.1938, 0.1211, 0.8814], ["O", "8f", 0.2244, 0.1799, 0.1988], ["H", "8f", 0.014, 0.2382, 0.563], ["H", "8f", 0.0308, 0.4202, 0.8364], ["H", "8f", 0.0657, 0.3761, 0.0802], ["H", "8f", 0.102, 0.1846, 0.6891]]}}, "notes_on_the_results": {"notes": ["DFT reaches this structure both by itself and after a learned potential has taken the relaxation's first steps. No distortion of lower symmetry was looked for, except any that an order of spins or orbitals brings, so the crystal may be unstable against one.", "The relaxed crystal is itself among the listed phases, one from the Materials Project, and the Materials Project or the COD lists a sample in its space group.", "No moments survive from a start with parallel spins.", "The band gap is direct, at the zone-boundary point k = (0.5, 0.5, −0.5). The conduction bands are as low at the zone-boundary point k = (1, 0, 0), to within 0.01 eV. Here k is in the reciprocal axes of the conventional cell."]}, "run_times": {"relaxation_and_ground_state": ["The learned potential PET-OMat, first guess at the structure, which DFT may not use (42 atoms): 10 s on 4 vCPUs (AMD EPYC).", "r²SCAN single point, 5 runs (42 atoms): from 24 s (80 k-points) to 1.9 min (16 k-points, spin-polarised) on 16 vCPUs (AMD EPYC), summing to 5.7 min.", "r²SCAN single point (42 atoms, 12 k-points): 21 s on 4 vCPUs (AMD EPYC).", "r²SCAN relaxation, 2 runs (42 atoms): 53 s (12 k-points, 7 steps) and 98 s (16 k-points, 13 steps) on 16 vCPUs (AMD EPYC).", "r²SCAN single point with band energies, 2 runs (42 atoms, 16 k-points): 19 s (bands at 39 k-points) and 26 s (bands at 48 k-points) on 16 vCPUs (AMD EPYC).", "r²SCAN+SOC single point with band energies, 2 runs (42 atoms, 12 k-points): 1.7 min (bands at 11 k-points) and 26 min (with a search for the band edges over many further k-points) on 16 vCPUs (AMD EPYC).", "Together these used 9.9 vCPU-hours."]}}